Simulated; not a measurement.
{"formula": "AgZnAlF6", "space_group": "P-31c", "property": "phonon spectrum", "method": {"name": "harmonic phonons by finite displacements in r²SCAN", "program": "The DFT code for the forces and phonopy 4.13 for the interpolation, with our own scripts for the force constants and sums", "known_error": "In our tests of r²SCAN on insulators without moments, the highest optical frequency at Γ, without any longitudinal shift, was typically 1.3% from the measured one (91 crystals) and the entropy at 298 K 1.2% (62), with nine in ten within about 6 and 4%, but one soft polar mode was 30% too low."}, "notes": ["The force constants are from frozen waves at 4 distinct wavevectors, on a superlattice that is at least 10 Å across.", "The LO–TO splitting is from Born charges and ε∞ found by perturbation theory with r²SCAN.", "The optical frequencies at Γ are without the shift of the longitudinal modes.", "The sums over the modes are given whether or not the crystal survives to each temperature, and leave out anharmonicity and thermal expansion.", "An instability between the calculated wavevectors could be missed, as could a weak one to a uniform strain.", "The Debye temperature is that of a Debye spectrum with the same mean frequency, and can lie far from the usual one, which rests on the sound waves.", "The dispersion's lines are in the reciprocal axes of the conventional cell, and run from Γ up to the wave that doubles the primitive cell. A point with * is interpolated, which is least sure for the lowest branches, and can make a real mode imaginary. At ζ = 0 the longitudinal modes have their shift for that direction.", "The remaining notes are on the crystal's structure and ground state.", "r²SCAN puts Cu's and Ag's filled d levels too high, so such a compound's gap is typically 1 to 2 eV too narrow, and can close."], "values": {"has_imaginary_modes": false, "highest_frequency_cm-1": 657, "optical_frequencies_at_gamma_cm-1": [50, 50, 72, 72, 78, 84, 93, 93, 109, 125, 129, 130, 130, 136, 136, 223, 223, 224, 227, 227, 228, 230, 238, 266, 266, 274, 274, 342, 342, 345, 345, 374, 374, 384, 384, 403, 420, 429, 429, 434, 434, 455, 456, 536, 537, 567, 572, 572, 575, 575, 649], "highest_longitudinal_frequency_at_gamma_cm-1": 657, "frequencies_at_zone_boundary_cm-1": {"A": [30, 30, 30, 30, 52, 52, 86, 86, 86, 86, 111, 111, 127, 127, 133, 133, 133, 133, 225, 225, 225, 225, 227, 227, 238, 238, 270, 270, 270, 270, 343, 343, 343, 343, 378, 378, 378, 378, 421, 421, 431, 431, 431, 431, 456, 456, 536, 536, 573, 573, 573, 573, 649, 649], "M": [33, 43, 48, 58, 74, 76, 80, 85, 86, 92, 94, 116, 137, 140, 150, 159, 175, 183, 184, 196, 205, 208, 213, 217, 225, 231, 262, 265, 284, 285, 346, 348, 360, 367, 377, 381, 395, 396, 402, 404, 425, 426, 444, 453, 472, 476, 535, 537, 553, 561, 584, 586, 619, 644], "L": [45, 45, 51, 51, 65, 65, 85, 85, 90, 90, 108, 108, 139, 139, 154, 154, 179, 179, 189, 189, 207, 207, 215, 215, 228, 228, 263, 263, 285, 285, 347, 347, 363, 363, 379, 379, 396, 396, 402, 402, 423, 423, 452, 452, 474, 474, 536, 536, 555, 555, 584, 584, 633, 633]}, "dispersion_cm-1": {"(ζ, 0, 0)": {"ζ = 0": [0, 0, 0, 50, 50, 72, 72, 78, 84, 93, 104, 109, 125, 129, 130, 131, 136, 136, 223, 224, 227, 227, 228, 230, 238, 238, 266, 266, 274, 296, 342, 343, 345, 345, 374, 374, 383, 384, 403, 420, 429, 429, 434, 455, 456, 470, 536, 537, 567, 572, 572, 575, 649, 657], "ζ = 1/4*": [26, 40, 46, 54, 69, 77, 79, 81, 81, 88, 115, 115, 122, 126, 137, 142, 144, 149, 201, 210, 211, 219, 231, 234, 238, 244, 263, 275, 277, 280, 344, 347, 354, 355, 375, 378, 385, 390, 400, 414, 421, 435, 442, 445, 468, 473, 535, 538, 558, 577, 580, 596, 608, 652], "ζ = 1/2": [33, 43, 48, 58, 74, 76, 80, 85, 86, 92, 94, 116, 137, 140, 150, 159, 175, 183, 184, 196, 205, 208, 213, 217, 225, 231, 262, 265, 284, 285, 346, 348, 360, 367, 377, 381, 395, 396, 402, 404, 425, 426, 444, 453, 472, 476, 535, 537, 553, 561, 584, 586, 619, 644]}, "(ζ, ζ, 0)": {"ζ = 0": [0, 0, 0, 50, 50, 72, 72, 78, 84, 93, 104, 109, 125, 129, 130, 131, 136, 136, 223, 224, 227, 227, 228, 230, 238, 238, 266, 266, 274, 296, 342, 343, 345, 345, 374, 374, 383, 384, 403, 420, 429, 429, 434, 455, 456, 470, 536, 537, 567, 572, 572, 575, 649, 657], "ζ = 1/3*": [53, 53, 63, 63, 83, 83, 86, 86, 86, 87, 100, 107, 133, 141, 152, 152, 168, 168, 189, 189, 200, 200, 219, 219, 232, 237, 265, 269, 281, 281, 358, 359, 359, 361, 376, 383, 383, 391, 398, 398, 427, 427, 447, 462, 474, 474, 535, 535, 552, 552, 599, 609, 609, 623], "ζ = 1/2": [33, 43, 48, 58, 74, 76, 80, 85, 86, 92, 94, 116, 137, 140, 150, 159, 175, 183, 184, 196, 205, 208, 213, 217, 225, 231, 262, 265, 284, 285, 346, 348, 360, 367, 377, 381, 395, 396, 402, 404, 425, 426, 444, 453, 472, 476, 535, 537, 553, 561, 584, 586, 619, 644]}, "(0, 0, ζ)": {"ζ = 0": [0, 0, 0, 50, 50, 72, 72, 78, 93, 93, 109, 111, 125, 129, 130, 130, 136, 136, 223, 223, 224, 227, 227, 230, 238, 238, 266, 266, 274, 274, 342, 342, 345, 345, 374, 374, 383, 383, 420, 421, 429, 429, 434, 434, 455, 456, 536, 537, 572, 572, 575, 575, 649, 649], "ζ = 1/4*": [15, 15, 28, 43, 43, 70, 78, 78, 91, 91, 110, 111, 125, 129, 131, 131, 135, 135, 224, 224, 225, 227, 227, 229, 238, 238, 268, 268, 273, 273, 342, 342, 344, 344, 375, 375, 382, 382, 420, 421, 430, 430, 433, 433, 455, 456, 536, 537, 572, 572, 574, 574, 649, 649], "ζ = 1/2": [30, 30, 30, 30, 52, 52, 86, 86, 86, 86, 111, 111, 127, 127, 133, 133, 133, 133, 225, 225, 225, 225, 227, 227, 238, 238, 270, 270, 270, 270, 343, 343, 343, 343, 378, 378, 378, 378, 421, 421, 431, 431, 431, 431, 456, 456, 536, 536, 573, 573, 573, 573, 649, 649]}}, "density_of_states": {"bin_width_cm-1": 40, "percent_of_modes": [2, 10, 10, 9, 5, 11, 6, 3, 5, 10, 7, 7, 0, 5, 5, 3, 1]}, "mean_frequency_cm-1": 290, "mean_frequency_by_element_cm-1": {"Ag": 82, "Zn": 188, "Al": 452, "F": 315}, "debye_temperature_of_the_mean_frequency_K": 557, "widest_gap_cm-1": 59, "branch_groups": [{"branches": 26, "range_cm-1": [0, 249], "kinetic_energy_percent": {"F": 54, "Ag": 23, "Zn": 18}}, {"branches": 4, "range_cm-1": [258, 296], "kinetic_energy_percent": {"F": 81, "Zn": 13}}, {"branches": 16, "range_cm-1": [342, 476], "kinetic_energy_percent": {"F": 89}}, {"branches": 2, "range_cm-1": [535, 538], "kinetic_energy_percent": {"F": 99}}, {"branches": 6, "range_cm-1": [550, 657], "kinetic_energy_percent": {"Al": 59, "F": 40}}], "zero_point_energy_meV_per_atom": 54.0, "vibrational_free_energy_meV_per_atom": {"50 K": 53, "100 K": 51, "200 K": 37, "298 K": 15, "600 K": -90, "1000 K": -286}, "vibrational_entropy_J_per_K_mol_atoms": {"50 K": 3.0, "100 K": 8.1, "200 K": 17.5, "298 K": 25.1, "600 K": 40.7, "1000 K": 53.0}, "isochoric_heat_capacity_J_per_K_mol_atoms": {"50 K": 4.9, "100 K": 10.2, "200 K": 17.2, "298 K": 20.6, "600 K": 23.7, "1000 K": 24.5}, "isochoric_specific_heat_at_298_K_J_per_g_K": 0.589, "mean_on_site_force_constant_N_per_m": {"Ag": 52, "Zn": 186, "Al": 384, "F": 137}, "rms_displacement_along_one_axis_at_298_K_Å": {"Ag": 0.128, "Zn": 0.117, "Al": 0.107, "F": 0.134}, "rms_displacement_along_one_axis_at_0_K_Å": {"Ag": 0.047, "Zn": 0.047, "Al": 0.049, "F": 0.065}, "rms_displacement_by_axis_at_298_K_Å": {"Ag": {"c": 0.111, "perpendicular to c": 0.136}, "Zn": {"c": 0.147, "perpendicular to c": 0.1}, "Al": {"c": 0.125, "perpendicular to c": 0.097}, "F": {"c": 0.148, "perpendicular to c": 0.127}}}, "structure": {"cell": {"a": 5.159, "c": 10.248}, "sites": [["Ag", "2b", 0, 0, 0], ["Zn", "2c", "1/3", "2/3", 0.25], ["Al", "2d", "2/3", "1/3", 0.25], ["F", "12i", 0.0313, 0.3894, 0.6501]], "relaxed_in": "r²SCAN", "starting_structure": "a calculated one from the Alexandria database"}, "ground_state": {"method": "r²SCAN", "program": "dft", "energy_above_hull_meV_per_atom": 32, "magnetic_order": "none"}, "notes_on_the_results": {"notes": ["The zone's boundary is listed only where a wave doubles the cell. The softest mode there has 39% of its kinetic energy on F, 29% on Ag and 23% on Zn, and moves the atoms mostly perpendicular to c."]}, "run_times": {"this_property": ["r²SCAN single point (18 atoms, 96 k-points): 17 s on 4 vCPUs (AMD EPYC).", "r²SCAN single point, 47 runs: from 10 s (18 atoms, 96 k-points) to 27 s (36 atoms, 48 k-points) on 16 vCPUs, summing to 15 min.", "r²SCAN DFPT permittivity and Born charges with their ground state (18 atoms, 48 k-points, further k-points of its own for the field's response): 20 s on 16 vCPUs (AMD EPYC).", "phonopy, phonon spectrum and thermal properties from given force constants (18 atoms): 7 s on 4 vCPUs (Intel Xeon).", "phonopy, phonon density of states from given force constants (18 atoms): 4 s on 4 vCPUs (Intel Xeon).", "phonopy, phonon dispersion from given force constants (18 atoms): 2 s on 4 vCPUs (Intel Xeon).", "Together these used 4.1 vCPU-hours."]}}